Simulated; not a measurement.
{"formula": "Zr6GaBi2", "space_group": "P-62m", "property": "electric field gradients and quadrupole couplings", "method": {"name": "r²SCAN", "program": "dft", "known_error": "In our tests on 74 crystals, 83 quadrupole couplings of various elements lay typically 10% from the measured ones, and within 25% four times in five, though small ones can be far off."}, "notes": ["The gradients are for atoms at rest. Vzz is the tensor's principal value of largest size. A coupling is the size of eQVzz/h, for the isotope's tabulated quadrupole moment Q (Stone, IAEA, INDC(NDS)-0833, 2021, and for Bi arXiv:2503.19488). A site's number counts its element's sites in the structure's order. The gradients are calculated with harder PAW data than usual, which can change the gradients at elements other than Bi by about a tenth.", "Spin–orbit coupling is left out, which can move the gradients at and beside Bi. In our tests it moved some heavy elements' by next to nothing, and Bi's in Bi₂Se₃ by over half."], "caution": "Some of these results are doubtful; see the notes after them.", "values": {"sites": {"Zr1": {"Vzz_1e21_V_per_m2": -7.31, "asymmetry": 0.66, "isotope": "91Zr", "quadrupole_coupling_size_MHz": 31.1, "highest_NQR_line_MHz": 8.71}, "Zr2": {"Vzz_1e21_V_per_m2": 1.46, "asymmetry": 0.56, "isotope": "91Zr", "quadrupole_coupling_size_MHz": 6.19, "highest_NQR_line_MHz": 1.76}, "Ga": {"Vzz_1e21_V_per_m2": -6.38, "asymmetry": 0.0, "isotope": "69Ga", "quadrupole_coupling_size_MHz": 26.4, "highest_NQR_line_MHz": 13.2}, "Bi": {"Vzz_1e21_V_per_m2": 6.8, "asymmetry": 0.0, "Vzz_axis": "along c", "isotope": "209Bi", "quadrupole_coupling_size_MHz": 69.4, "highest_NQR_line_MHz": 11.6}}}, "structure": {"cell": {"a": 7.709, "c": 3.996}, "sites": [["Zr", "3f", 0.3941, 0, 0], ["Zr", "3g", 0.7613, 0, 0.5], ["Ga", "1a", 0, 0, 0], ["Bi", "2d", "1/3", "2/3", 0.5]], "relaxed_in": "r²SCAN", "starting_structure": "a calculated one from the Open Quantum Materials Database"}, "ground_state": {"method": "r²SCAN", "program": "dft", "energy_above_hull_meV_per_atom": 0, "magnetic_order": "none"}, "notes_on_the_results": {"notes": ["By Löwdin's projections, Bi's p orbital along the axis of Vzz holds 1.24 electrons, and the two across it 1.26 each on average. These counts move charge from anions to cations, so they compare only between sites with like neighbours, and to about 0.03 electron. In our tests an imbalance of under 0.2 electron followed the gradient poorly.", "At Zr1, Zr2 and Ga, a coarser mesh of k-points may change the gradient by up to a quarter, or by 0.04 × 10²¹ V/m² where it is small."]}, "run_times": {"this_property": ["r²SCAN single point with electric field gradients (9 atoms, 2,541 k-points, 800 eV cutoff): 63 s on 16 vCPUs (AMD EPYC).", "r²SCAN single point with electric field gradients (9 atoms, 1,296 k-points, 800 eV cutoff): 1.9 min on 4 vCPUs (AMD EPYC).", "r²SCAN single point (9 atoms, 637 k-points): 26 s on 4 vCPUs (AMD EPYC).", "Together these used 26 vCPU-minutes."]}}